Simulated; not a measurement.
{"material": "amorphous As₄₅Se₅₅", "family": "selector and phase-change alloys", "design": {"base": "As", "second": "Se", "second_percent": 55, "third": null, "third_percent": 0, "fourth": null, "fourth_percent": 0}, "nominal_atomic_percent": {"As": 45.0, "Se": 55.0}, "method": "One cell of this glass, which learned potentials quenched from the melt and DFT then relaxed. One cell's values scatter about the glass's. The melts were cooled under a load, which was chosen to bring six trial glasses near their measured densities. So fast a quench leaves more disorder than a real glass has, and the composition may really crystallise or unmix. VASP then calculated the cells in r²SCAN+rVV10 at one k-point, without spin. A cell counts as relaxed if no force is over 0.15 eV/Å. A learned potential proposes how the ions follow a strain or a field, and directions in which it slides are pinned. That can leave one cell's modulus a fifth too high. The moduli are Voigt's averages, an upper bound. Neighbours are counted within 0.4 Å of the sum of their covalent radii but not across four-membered rings, and their means are over the atoms. The mean bond length averages each kind of bond's median. The formation energy is from the elements' crystals and molecules, whose runs had their own cutoff and k-meshes, with no correction. The electrons' responses are plain r²SCAN's. The spectrum is of independent electrons on a finer mesh, with the empty bands raised by HSE06's shift. Tauc's line is fitted where α is 100,000 to 400,000 per cm. The index is at 1550 nm, from that spectrum alone. The index leaves out the defects' absorption, below the Tauc gap or under 0.25 eV in r²SCAN. A nearly gapless cell's index can be a fifth from the others'.", "check_against_measurements": {"summary": "Against measurements on chalcogenide films and glasses, this method's mean error, and its root-mean-square error in a change, were: density 3% low and 4% (32 cases, and 1 with no value); Young's modulus 14% low and 20% (32 cases); index 7% high and 11% (18 cases); dielectric constant κ 4% high and 24% (8 cases, and 2 with no value); Tauc gap 22% low and 29% (27 cases). Over amorphous materials of all sorts, they were 1% high and 2% for 50 bond lengths, and 1% high and 13% for 53 coordination numbers. Between like materials the Tauc gap did no better than predicting no change. There were too few cases to judge dielectric constant κ. No formation energy or thermal conductivity was compared.", "properties": {"density": {"bar": "met", "least_change_taken_as_resolved": "10%"}, "Young's modulus": {"bar": "missed, with an error in a change of 20%, against a bar of 13% and 44% for predicting no change", "least_change_taken_as_resolved": "22%"}, "refractive index": {"bar": "missed, with an error in a change of 11%, against a bar of 3.5% and 22% for predicting no change", "least_change_taken_as_resolved": "13%"}, "mean bond length": {"bar": "missed, with an error in a change of 2.7% among films, against a bar of 2% and 22% for predicting no change", "least_change_taken_as_resolved": "4%"}, "mean coordination number": {"bar": "missed, with an error in a change of 13% (15% among films), against a bar of 10% and 69% for predicting no change", "least_change_taken_as_resolved": "17%"}}, "failed": {"Tauc gap, between like materials": "an error in a change of 29%, against a bar of 9% and 24% for predicting no change"}}, "atoms_in_the_cell": {"As": 44, "Se": 54}, "density_g_per_cm3": 4.415, "youngs_modulus_gpa": 13.282, "mean_coordination": 2.469, "mean_bond_length_angstrom": 2.436, "formation_energy_ev_per_atom": -0.022, "static_dielectric_constant": 12.544, "refractive_index": 2.946, "tauc_gap_ev": 1.442, "bulk_modulus_gpa": 12.667, "shear_modulus_gpa": 5.011, "electronic_dielectric_constant": 8.22, "hse06_gap_between_levels_at_gamma_ev": 1.495, "failures": [], "structure_from_the_learned_potential": {"cubic_cell_side_angstrom": 14.162, "positions_angstrom": {"As": [[13.884, 3.168, 2.989], [13.829, 2.602, 9.04], [12.063, 3.967, 7.92], [0.431, 8.144, 0.619], [6.576, 12.307, 3.692], [3.633, 3.191, 1.704], [9.669, 9.873, 9.342], [3.158, 0.194, 7.836], [5.592, 8.247, 4.362], [1.145, 13.812, 4.151], [8.662, 0.095, 12.726], [13.785, 5.57, 2.35], [8.892, 5.24, 12.385], [8.574, 8.368, 12.386], [10.911, 1.818, 7.288], [1.172, 12.56, 6.451], [3.709, 11.269, 2.885], [10.633, 9.503, 11.654], [3.267, 7.599, 9.919], [8.745, 3.223, 9.683], [9.566, 5.718, 5.411], [6.902, 3.835, 2.431], [7.618, 7.172, 7.665], [1.156, 8.479, 7.049], [13.226, 14.084, 9.429], [5.786, 3.551, 11.586], [0.446, 8.666, 3.1], [11.812, 10.957, 3.157], [10.928, 13.435, 0.789], [11.804, 3.572, 4.368], [10.368, 4.256, 2.424], [11.726, 4.494, 0.246], [6.446, 13.86, 7.844], [4.024, 7.969, 13.688], [13.966, 8.735, 10.458], [12.06, 10.673, 7.458], [7.435, 12.561, 11.288], [4.495, 4.686, 5.04], [3.778, 13.114, 11.353], [2.724, 3.911, 9.673], [13.471, 14.134, 6.916], [6.049, 10.521, 14.115], [9.022, 11.6, 5.43], [3.396, 13.719, 0.509]], "Se": [[5.074, 9.523, 12.128], [2.772, 5.913, 8.266], [0.956, 6.526, 4.064], [8.446, 13.299, 0.769], [1.455, 7.237, 11.475], [6.669, 3.623, 4.818], [14.141, 10.469, 5.991], [2.544, 0.63, 10.136], [5.668, 1.878, 1.7], [8.217, 13.781, 4.662], [5.056, 1.613, 7.328], [1.142, 5.83, 0.522], [1.419, 11.96, 2.617], [2.419, 9.594, 8.75], [11.985, 5.832, 5.129], [6.753, 4.851, 13.399], [3.546, 9.577, 4.654], [11.808, 11.209, 0.749], [8.611, 2.477, 7.406], [9.199, 8.004, 6.032], [3.786, 4.855, 11.73], [6.722, 10.86, 5.647], [4.438, 13.283, 4.089], [10.958, 0.746, 9.447], [13.134, 0.044, 3.525], [2.094, 1.583, 0.804], [10.248, 3.31, 13.006], [12.747, 2.435, 0.969], [7.384, 9.11, 9.078], [13.443, 7.702, 8.335], [10.451, 4.953, 9.373], [12.181, 8.577, 3.205], [8.413, 10.379, 13.678], [4.626, 6.257, 3.22], [1.971, 12.829, 12.971], [10.958, 13.521, 12.547], [9.424, 10.531, 3.3], [2.988, 3.071, 4.033], [5.853, 8.413, 1.107], [9.125, 12.173, 9.594], [11.591, 12.751, 6.362], [2.405, 9.511, 0.354], [1.23, 2.772, 7.315], [9.129, 6.176, 3.06], [6.632, 0.406, 10.164], [5.415, 7.441, 6.661], [12.88, 11.489, 9.487], [0.58, 3.973, 10.766], [9.576, 6.849, 14.029], [6.77, 4.626, 9.624], [12.061, 7.576, 11.413], [4.56, 12.365, 8.053], [8.897, 2.427, 2.255], [5.016, 0.282, 12.986]]}}, "structure_relaxed_by_dft": {"cubic_cell_side_angstrom": 14.168, "positions_angstrom": {"As": [[14.069, 3.025, 2.738], [13.655, 2.735, 9.112], [11.886, 4.141, 7.98], [0.492, 8.222, 0.609], [6.633, 12.132, 3.838], [3.798, 3.396, 1.538], [9.746, 9.843, 9.302], [3.059, 0.303, 7.793], [5.764, 8.164, 4.454], [1.32, 13.842, 4.203], [8.385, 0.013, 12.793], [13.87, 5.459, 2.104], [8.794, 5.25, 12.456], [8.707, 8.388, 12.393], [10.723, 1.984, 7.327], [1.15, 12.794, 6.571], [3.817, 11.209, 2.93], [10.75, 9.568, 11.619], [3.295, 7.617, 9.839], [8.573, 3.404, 9.794], [9.817, 5.64, 5.43], [7.058, 3.715, 2.361], [7.799, 7.01, 7.701], [1.115, 8.533, 6.986], [13.1, 0.039, 9.427], [5.652, 3.691, 11.69], [0.504, 8.571, 3.139], [11.748, 10.912, 3.198], [10.708, 13.365, 0.926], [12.064, 3.464, 4.279], [10.504, 4.142, 2.417], [11.716, 4.258, 0.147], [6.351, 13.973, 7.816], [4.128, 7.918, 13.82], [13.998, 8.814, 10.417], [12.133, 10.76, 7.394], [7.373, 12.438, 11.209], [4.601, 4.546, 4.99], [3.41, 13.018, 11.339], [2.588, 3.967, 9.661], [13.386, 0.157, 6.918], [6.134, 10.486, 14.125], [9.098, 11.423, 5.507], [3.165, 13.976, 0.463]], "Se": [[5.192, 9.374, 12.179], [2.675, 5.926, 8.215], [1.006, 6.356, 3.905], [8.224, 13.217, 0.835], [1.491, 7.355, 11.425], [6.713, 3.382, 4.717], [0.034, 10.627, 5.971], [2.327, 0.601, 10.089], [5.693, 1.898, 1.452], [8.352, 13.604, 4.705], [4.99, 1.785, 7.529], [1.262, 5.933, 0.367], [1.493, 11.84, 2.858], [2.471, 9.602, 8.635], [12.221, 5.755, 5.022], [6.612, 5.06, 13.46], [3.726, 9.521, 4.725], [11.729, 11.19, 0.782], [8.444, 2.641, 7.522], [9.416, 7.892, 6.134], [3.638, 4.98, 11.739], [6.805, 10.771, 5.883], [4.558, 13.264, 4.07], [10.825, 0.858, 9.468], [13.325, 0.069, 3.493], [2.206, 2.058, 0.364], [10.02, 3.205, 13.071], [12.671, 2.182, 0.933], [7.512, 8.952, 9.116], [13.441, 7.742, 8.32], [10.319, 5.112, 9.496], [12.232, 8.558, 3.324], [8.498, 10.376, 13.721], [4.791, 6.218, 3.249], [1.639, 13.054, 13.028], [10.764, 13.681, 12.707], [9.384, 10.346, 3.336], [3.059, 3.062, 3.828], [5.966, 8.398, 1.188], [9.164, 12.147, 9.595], [11.585, 12.843, 6.331], [2.505, 9.553, 0.396], [1.076, 2.902, 7.386], [9.268, 6.053, 3.073], [6.547, 0.319, 10.183], [5.568, 7.205, 6.681], [12.92, 11.575, 9.445], [0.482, 4.077, 10.827], [9.713, 6.828, 13.994], [6.585, 4.763, 9.716], [12.167, 7.625, 11.481], [4.442, 12.485, 7.905], [9.021, 2.29, 2.374], [4.832, 0.109, 12.869]]}}, "run_times": ["melt and quench on a learned NEP in LAMMPS, and an anneal on PET-MAD-S 1.6, 6 runs (98 to 102 atoms): 1,092 to 1,535 s each on 4 vCPUs (AMD EPYC).", "r²SCAN+rVV10 relaxation in VASP, 6 runs (98 to 102 atoms): 554 to 2,174 s each on 16 vCPUs (AMD EPYC, Intel Xeon).", "r²SCAN response to a field in VASP, 4 runs (98 to 102 atoms): 1,520 to 2,463 s each on 16 vCPUs (AMD EPYC).", "r²SCAN+rVV10 force constants in VASP, 4 runs (98 to 102 atoms): 531 to 682 s each on 16 vCPUs (AMD EPYC).", "r²SCAN+rVV10 elastic constants in VASP, 6 runs (98 to 102 atoms): 700 to 1,324 s each on 16 vCPUs (AMD EPYC, Intel Xeon).", "HSE06 levels in VASP, 4 runs (98 to 102 atoms): 207 to 293 s each on 16 vCPUs (AMD EPYC, Intel Xeon).", "r²SCAN optical spectrum in VASP, 4 runs (98 to 102 atoms): 321 to 637 s each on 16 vCPUs (AMD EPYC)."]}